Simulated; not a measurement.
{"material": "amorphous SiO₂/largely crystalline HfO₂ with an oxide layer of 75% Ti and 25% Ho", "family": "dipole layers between amorphous silica and largely crystalline hafnia", "design": {"dopant": "Ho", "codopant": "Ti", "share": 75}, "added_cations_1e14_per_cm2": {"Ho": 1.81, "Ti": 5.44}, "method": "Learned potentials made this structure. NEP89 quenched the two films, and PET-MAD relaxed them, and then, with every mass set to 25 u, melted the middle of the stack at 5000 K, held it at 3200 K for 4.5 ps, cooled it to 1400 K in 9 ps and then to 100 K, and relaxed it. r²SCAN in our DFT code at 500 eV (PAW, Γ point, dipole correction) then relaxed it for up to 12 steps, towards 0.12 eV/Å. Atoms tagged 0 stayed where the potentials put them, and those tagged 2 moved as one body. The undoped stacks' and crystalline oxides' values were calculated beforehand in our DFT code, with the same PAW files. A threshold shift is the vacuum step of a blank, which is the same stack with a layer of HfO₂, less this stack's. The learned potential is poor for open 4f shells, so it melted Y in place of Ho, and only the DFT relaxation tells the two apart. There Ho is trivalent, with its 4f electrons held in the core, so their levels are left out of the gap.", "check_against_measurements": "This method missed its check: for six elements, differences between mean shifts were 0.32 V off, where 0.25 was allowed and predicting no change gives 0.44. That supports a large change's direction, and not its size. The other quantities are unchecked. No measured shift was compared for Ho. Measured with Ti alone, in other stacks: about +0.25 V for 1 nm of its oxide (Maeng et al., Applied Physics Letters 96, 082905, 2010).", "limits": "There is no silicon channel, gate metal or fixed charge, and the layer was put at the interface by hand. The potentials have no explicit long-range electrostatics. PET-MAD's energies favour large dipoles more than r²SCAN's do, so it probably exaggerates differences between layers. The slab's free faces can set its gap. The melt's height is fixed by an assumed volume for each oxide, which the added thickness mostly repeats.", "note": "This is one small glass. Its step scatters from glass to glass by 0.6 to 1.2 V, depending on the layer, so only the mean of many is a prediction. A state's shares are as our DFT code divides it among the atoms, and another division would give other shares.", "caution": "Some of these results are doubtful; see the notes after them.", "zero_of_the_shifts": "The blank only adds HfO₂ to HfO₂, which should shift nothing, yet its vacuum step lies 0.26 ± 0.05 V from that of the stack with no layer, for an unknown cause. So the zero of these shifts is unsure by about that much, and those from the blank were mostly more negative than the measured ones. This layer's mean shift is negative from the blank and positive from the stack with no layer, so the calculation doesn't show which way it moves a threshold.", "threshold_shift_of_all_cells_V": {"mean": -0.212, "standard_error": 0.063, "cells": 127, "mean_from_the_stack_with_no_layer": 0.057}, "r2SCAN": {"vacuum_step_hafnia_less_silica_eV": -1.275, "slab_gap_eV": 2.603, "highest_filled_state_shares": {"Si": 0.0, "O": 0.95, "Hf": 0.05, "Ti": 0.0, "Ho": 0.0}, "lowest_empty_state_shares": {"Si": 0.01, "O": 0.22, "Hf": 0.01, "Ti": 0.76, "Ho": 0.0}, "threshold_shift_V": -0.817, "largest_force_left_eV_per_angstrom": 0.084, "dopants": {"Ho": {"effective_coordination_number": 4.95, "oxygen_bond_angstrom": 2.229, "share_of_its_oxygens_on_Si": 0.8, "share_of_its_oxygens_on_Hf": 0.2}, "Ti": {"effective_coordination_number": 4.28, "oxygen_bond_angstrom": 1.862, "share_of_its_oxygens_on_Si": 0.32, "share_of_its_oxygens_on_Hf": 0.53}}, "Si_O_Si_bridges": 40, "oxygens_on_one_Si": 16, "O_O_bonds": 0}, "structure_from_the_learned_potentials": {"cell_angstrom": [10.5, 10.5, 29.0], "elements": "Si O Si Si Si O O O O Si O O Si O O O O O Si O O Si O O Si Si O Si O Si O O O O Si O O Si O Si O O O Si Si O Si Si Si O Si O O O Si O O O O O O O O Si O O O O O Si O O O Hf Hf Hf Hf Hf Hf O Hf O Hf O O O O O Hf Hf O O O O Hf O O O Hf O O O O O Hf O O O O Hf Hf Hf Hf O O O O O O O O Hf O Hf O O O Hf O O O O Hf O O O O Hf O Hf O O Hf O O Ti O O O Ti Ho O Ti O Ti O O Ti O O Ho O O O O O Ti", "tags": "11110110001110111110001100100110001001000111100100111100011001000011011112122121111121212221122221111212121121221211221111211221112211222222122211111111111111111111111", "positions_angstrom": [[9.926, 8.064, 11.872], [10.03, 9.685, 11.926], [4.716, 5.952, 11.591], [2.302, 7.345, 9.458], [8.864, 7.868, 6.324], [10.354, 1.954, 11.916], [1.543, 6.074, 10.174], [5.533, 2.681, 6.661], [7.373, 4.471, 6.021], [2.384, 2.802, 8.877], [1.955, 5.117, 16.307], [9.239, 3.92, 10.29], [5.659, 2.358, 14.442], [10.433, 10.126, 8.552], [4.807, 9.878, 10.29], [9.09, 1.409, 9.762], [9.509, 7.704, 10.34], [3.189, 1.553, 9.6], [8.193, 7.499, 9.405], [9.747, 3.645, 5.372], [7.304, 3.575, 8.466], [9.928, 2.061, 5.753], [5.672, 5.346, 12.761], [8.792, 7.651, 12.977], [4.35, 5.27, 8.781], [6.373, 3.944, 7.172], [2.434, 8.575, 10.452], [0.784, 9.171, 7.54], [3.167, 4.187, 8.662], [1.623, 5.931, 11.802], [1.163, 4.566, 12.453], [6.188, 0.344, 5.643], [8.029, 0.079, 7.488], [1.421, 7.861, 8.226], [10.072, 2.541, 10.42], [2.064, 2.247, 7.414], [4.922, 0.519, 7.995], [4.892, 2.307, 11.771], [10.311, 8.581, 6.403], [8.949, 4.845, 6.154], [3.718, 6.763, 8.861], [0.778, 7.278, 12.348], [6.346, 9.63, 12.364], [8.479, 4.563, 9.022], [4.653, 0.841, 9.537], [1.906, 10.106, 6.857], [2.13, 1.106, 6.28], [10.429, 0.51, 12.763], [5.07, 1.144, 6.495], [5.334, 5.141, 7.513], [5.914, 8.873, 10.965], [5.164, 7.533, 11.395], [5.603, 1.886, 10.34], [7.805, 5.939, 9.545], [7.746, 10.481, 5.882], [3.649, 1.097, 5.697], [9.071, 6.394, 5.649], [5.095, 5.174, 10.217], [6.067, 2.508, 12.888], [9.815, 1.931, 7.382], [0.899, 1.515, 5.282], [3.954, 1.061, 12.252], [9.45, 4.824, 7.711], [9.256, 0.728, 8.32], [8.181, 7.773, 7.809], [7.981, 8.925, 5.442], [3.212, 6.207, 12.147], [9.623, 0.721, 14.125], [8.751, 1.072, 5.165], [3.519, 5.002, 16.676], [7.12, 8.572, 9.974], [1.02, 2.855, 9.754], [5.452, 1.075, 20.12], [7.031, 9.182, 23.406], [10.345, 1.558, 15.857], [8.781, 6.598, 22.307], [5.279, 1.346, 22.304], [3.256, 5.02, 19.775], [5.279, 6.596, 22.308], [7.143, 8.752, 18.968], [7.132, 4.961, 19.686], [1.44, 9.456, 18.743], [2.867, 1.629, 16.267], [7.032, 5.865, 17.887], [1.778, 10.477, 23.775], [0.516, 2.115, 17.68], [0.034, 5.189, 21.828], [1.858, 6.453, 20.241], [0.03, 9.185, 23.407], [1.779, 6.596, 22.311], [0.027, 10.439, 21.822], [8.843, 1.168, 20.051], [9.829, 7.595, 15.672], [3.528, 10.434, 21.82], [0.03, 3.933, 23.408], [7.031, 2.459, 22.016], [1.778, 2.783, 23.832], [5.466, 6.33, 20.124], [0.483, 9.055, 17.105], [3.507, 1.196, 18.234], [8.671, 6.337, 20.206], [8.781, 8.034, 23.834], [9.284, 3.988, 19.447], [5.279, 10.475, 23.777], [7.193, 0.043, 19.692], [0.031, 7.715, 22.016], [1.297, 0.125, 16.153], [5.017, 8.026, 16.578], [8.778, 10.475, 23.781], [2.999, 10.296, 19.597], [8.781, 1.347, 22.306], [3.53, 9.182, 23.405], [0.1, 2.361, 19.526], [1.78, 8.036, 23.835], [9.726, 4.753, 16.446], [9.291, 10.355, 16.893], [7.032, 10.432, 21.821], [3.529, 7.709, 22.019], [4.129, 8.899, 13.992], [1.698, 1.32, 20.252], [7.526, 9.288, 15.255], [5.197, 2.362, 18.548], [0.03, 2.467, 22.014], [7.794, 4.267, 16.608], [0.208, 6.819, 18.025], [7.031, 7.709, 22.017], [8.777, 5.225, 23.778], [5.594, 7.589, 18.484], [6.616, 0.768, 17.786], [6.252, 0.877, 14.908], [5.28, 2.783, 23.831], [3.526, 5.182, 21.825], [0.009, 5.624, 19.705], [6.951, 3.38, 18.259], [7.028, 5.183, 21.823], [3.529, 2.46, 22.017], [5.278, 5.224, 23.781], [3.529, 3.931, 23.408], [8.782, 2.784, 23.834], [1.777, 1.348, 22.303], [6.309, 3.676, 15.22], [5.28, 8.034, 23.831], [7.03, 3.931, 23.406], [1.78, 5.226, 23.787], [8.38, 2.228, 16.151], [3.576, 8.712, 15.803], [7.672, 5.818, 15.161], [1.423, 2.504, 15.072], [3.867, 10.434, 16.042], [8.255, 7.6, 14.69], [3.04, 9.614, 12.14], [3.849, 5.88, 18.019], [5.955, 9.398, 14.097], [3.861, 3.531, 11.804], [7.634, 0.495, 16.298], [4.044, 2.347, 14.698], [1.525, 0.426, 12.997], [5.905, 5.712, 14.467], [1.488, 4.036, 19.524], [3.861, 3.435, 17.136], [2.213, 2.706, 12.958], [4.367, 5.558, 15.411], [6.295, 7.539, 14.129], [4.941, 3.807, 19.831], [1.912, 7.944, 16.153], [4.321, 8.882, 19.231], [0.411, 6.104, 16.387]]}, "structure_after_r2SCAN": {"cell_angstrom": [10.5, 10.5, 29.0], "elements": "Si O Si Si Si O O O O Si O O Si O O O O O Si O O Si O O Si Si O Si O Si O O O O Si O O Si O Si O O O Si Si O Si Si Si O Si O O O Si O O O O O O O O Si O O O O O Si O O O Hf Hf Hf Hf Hf Hf O Hf O Hf O O O O O Hf Hf O O O O Hf O O O Hf O O O O O Hf O O O O Hf Hf Hf Hf O O O O O O O O Hf O Hf O O O Hf O O O O Hf O O O O Hf O Hf O O Hf O O Ti O O O Ti Ho O Ti O Ti O O Ti O O Ho O O O O O Ti", "tags": "11110110001110111110001100100110001001000111100100111100011001000011011112122121111121212221122221111212121121221211221111211221112211222222122211111111111111111111111", "positions_angstrom": [[9.946, 8.077, 11.89], [10.068, 9.695, 11.968], [4.734, 5.981, 11.603], [2.315, 7.365, 9.466], [8.864, 7.868, 6.324], [10.379, 1.956, 11.912], [1.568, 6.091, 10.192], [5.533, 2.681, 6.661], [7.373, 4.471, 6.021], [2.384, 2.802, 8.877], [2.007, 5.239, 16.304], [9.244, 3.911, 10.287], [5.701, 2.423, 14.457], [10.433, 10.126, 8.552], [4.822, 9.906, 10.309], [9.09, 1.401, 9.766], [9.51, 7.728, 10.357], [3.192, 1.56, 9.604], [8.203, 7.502, 9.408], [9.747, 3.645, 5.372], [7.304, 3.575, 8.466], [9.928, 2.061, 5.753], [5.706, 5.391, 12.77], [8.81, 7.674, 12.999], [4.35, 5.27, 8.781], [6.373, 3.944, 7.172], [2.461, 8.593, 10.466], [0.784, 9.171, 7.54], [3.167, 4.187, 8.662], [1.651, 5.943, 11.816], [1.213, 4.566, 12.463], [6.188, 0.344, 5.643], [8.029, 0.079, 7.488], [1.421, 7.861, 8.226], [10.077, 2.534, 10.421], [2.064, 2.247, 7.414], [4.922, 0.519, 7.995], [4.926, 2.337, 11.778], [10.311, 8.581, 6.403], [8.949, 4.845, 6.154], [3.718, 6.763, 8.861], [0.785, 7.273, 12.359], [6.419, 9.671, 12.342], [8.484, 4.56, 9.023], [4.66, 0.861, 9.539], [1.906, 10.106, 6.857], [2.13, 1.106, 6.28], [10.48, 0.534, 12.781], [5.07, 1.144, 6.495], [5.334, 5.141, 7.513], [5.935, 8.898, 10.969], [5.172, 7.572, 11.425], [5.608, 1.917, 10.332], [7.824, 5.94, 9.555], [7.746, 10.481, 5.882], [3.649, 1.097, 5.697], [9.071, 6.394, 5.649], [5.101, 5.202, 10.223], [6.099, 2.542, 12.895], [9.815, 1.931, 7.382], [0.899, 1.515, 5.282], [3.997, 1.086, 12.258], [9.45, 4.824, 7.711], [9.256, 0.728, 8.32], [8.181, 7.773, 7.809], [7.981, 8.925, 5.442], [3.235, 6.241, 12.169], [9.7, 0.78, 14.155], [8.751, 1.072, 5.165], [3.565, 5.13, 16.707], [7.117, 8.567, 9.962], [1.02, 2.851, 9.749], [5.476, 1.214, 20.167], [7.052, 9.315, 23.45], [10.38, 1.672, 15.883], [8.802, 6.731, 22.352], [5.299, 1.479, 22.349], [3.277, 5.156, 19.819], [5.299, 6.728, 22.353], [7.185, 8.884, 19.016], [7.159, 5.089, 19.726], [1.502, 9.57, 18.761], [2.899, 1.748, 16.307], [7.051, 5.976, 17.927], [1.798, 10.61, 23.82], [0.546, 2.24, 17.708], [0.054, 5.322, 21.872], [1.881, 6.58, 20.282], [0.051, 9.318, 23.451], [1.799, 6.729, 22.356], [0.047, 10.572, 21.867], [8.862, 1.302, 20.095], [9.891, 7.674, 15.692], [3.548, 10.567, 21.865], [0.051, 4.066, 23.453], [7.051, 2.592, 22.061], [1.798, 2.916, 23.877], [5.488, 6.467, 20.164], [0.546, 9.161, 17.129], [3.525, 1.346, 18.282], [8.701, 6.461, 20.247], [8.802, 8.167, 23.878], [9.314, 4.115, 19.479], [5.299, 10.608, 23.822], [7.218, 0.174, 19.739], [0.051, 7.848, 22.061], [1.323, 0.25, 16.193], [5.107, 8.162, 16.616], [8.798, 10.608, 23.826], [3.033, 10.438, 19.635], [8.801, 1.48, 22.351], [3.551, 9.315, 23.45], [0.126, 2.483, 19.554], [1.8, 8.169, 23.88], [9.759, 4.813, 16.496], [9.324, 10.437, 16.922], [7.052, 10.565, 21.866], [3.549, 7.842, 22.064], [4.206, 9.053, 14.019], [1.714, 1.438, 20.294], [7.588, 9.356, 15.266], [5.225, 2.493, 18.596], [0.05, 2.6, 22.058], [7.817, 4.346, 16.65], [0.262, 6.9, 18.047], [7.051, 7.842, 22.062], [8.797, 5.358, 23.823], [5.638, 7.728, 18.533], [6.656, 0.893, 17.834], [6.305, 0.947, 14.932], [5.3, 2.916, 23.875], [3.546, 5.315, 21.87], [0.034, 5.745, 19.753], [6.993, 3.493, 18.317], [7.048, 5.316, 21.867], [3.549, 2.593, 22.062], [5.298, 5.357, 23.825], [3.549, 4.064, 23.453], [8.802, 2.916, 23.879], [1.797, 1.481, 22.348], [6.358, 3.74, 15.234], [5.3, 8.167, 23.876], [7.05, 4.064, 23.451], [1.8, 5.359, 23.832], [8.403, 2.308, 16.188], [3.654, 8.832, 15.844], [7.719, 5.895, 15.204], [1.46, 2.588, 15.075], [3.9, 10.549, 16.134], [8.303, 7.663, 14.726], [3.094, 9.656, 12.145], [3.869, 6.008, 18.053], [6.034, 9.471, 14.086], [3.889, 3.554, 11.827], [7.671, 0.578, 16.348], [4.088, 2.412, 14.718], [1.582, 0.452, 12.989], [5.958, 5.786, 14.476], [1.521, 4.157, 19.575], [3.913, 3.565, 17.152], [2.251, 2.721, 12.972], [4.438, 5.68, 15.454], [6.339, 7.604, 14.155], [4.958, 3.935, 19.867], [1.988, 8.089, 16.185], [4.369, 9.032, 19.263], [0.43, 6.174, 16.416]]}, "notes_on_the_results": {"known_limit": "Where our DFT code holds a lanthanide's 4f shell in the core, it uses pslibrary's PAW files with an added f projector. That projector was set by agreement with VASP, so a repeat in VASP isn't wholly independent. "}, "run_times": ["melt and quench of 2 cells with the learned potential PET-MAD, 64 runs (167 atoms): 1,998 to 6,622 s each on 4 vCPUs (AMD EPYC, Intel Xeon).", "r²SCAN relaxation in our DFT code, 128 runs (167 atoms): 124 to 1,223 s each on 16 vCPUs (AMD EPYC, Intel Xeon).", "HSE06 single point in our DFT code, 4 runs (167 atoms): 518 to 1,206 s each on 16 vCPUs (AMD EPYC, Intel Xeon)."]}